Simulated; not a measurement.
{"formula": "KAg3Se2", "space_group": "C2/m", "property": "electric field gradients and quadrupole couplings", "method": {"name": "r²SCAN", "program": "dft", "known_error": "In our tests on 74 crystals, 83 quadrupole couplings of various elements lay typically 10% from the measured ones, and within 25% four times in five, though small ones can be far off."}, "notes": ["The gradients are for atoms at rest. Vzz is the tensor's principal value of largest size. A coupling is the size of eQVzz/h, for the isotope's tabulated quadrupole moment Q (Stone, IAEA, INDC(NDS)-0833, 2021). A site's number counts its element's sites in the structure's order.", "The remaining notes are on the crystal's structure and ground state.", "r²SCAN puts Cu's and Ag's filled d levels too high, so such a compound's gap is typically 0.6 to 1.1 eV too narrow, and can close."], "caution": "Some of these results are doubtful; see the notes after them.", "structure": {"cell": {"a": 16.548, "b": 4.363, "c": 8.874, "beta": 115.11}, "sites": [["K", "4i", 0.1347, 0, 0.0493], ["Ag", "4i", 0.0574, 0, 0.4048], ["Ag", "4i", 0.3123, 0, 0.563], ["Ag", "4i", 0.4074, 0, 0.3539], ["Se", "4i", 0.2037, 0, 0.7089], ["Se", "4i", 0.4843, 0, 0.79]], "relaxed_in": "r²SCAN", "starting_structure": "a measured one from the Crystallography Open Database"}, "values": {"sites": {"K": {"Vzz_1e21_V_per_m2": 0.87, "asymmetry": 0.86, "Vzz_axis": "at 87° to its shortest bond (to Se)", "isotope": "39K", "quadrupole_coupling_size_MHz": 1.27, "highest_NQR_line_MHz": 0.71}, "Ag1": {"Vzz_1e21_V_per_m2": 11.5, "asymmetry": 0.27}, "Ag2": {"Vzz_1e21_V_per_m2": -8.05, "asymmetry": 0.73}, "Ag3": {"Vzz_1e21_V_per_m2": 9.26, "asymmetry": 0.53}, "Se1": {"Vzz_1e21_V_per_m2": 4.93, "asymmetry": 0.76}, "Se2": {"Vzz_1e21_V_per_m2": 9.3, "asymmetry": 0.47}}}, "ground_state": {"method": "r²SCAN", "program": "dft", "energy_above_hull_meV_per_atom": 0, "magnetic_order": "none"}, "notes_on_the_results": {"notes": ["Where the asymmetry is near 1, Vzz's sign and axis say little.", "The remaining notes are on the crystal's structure and ground state.", "Learned potentials relaxed some other structures of this formula and put them higher, and DFT didn't calculate them, so one may still be lower."]}, "run_times": {"this_property": ["r²SCAN single point with electric field gradients (12 atoms, 144 k-points): 23 s on 4 vCPUs (AMD EPYC)."]}}